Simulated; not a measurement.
{"formula": "LaMg11In", "space_group": "C2/m", "property": "orbital make-up of the electronic states", "method": {"name": "r²SCAN, with Löwdin's projections of the states", "program": "our DFT code", "known_error": "In our tests on 61 crystals, our DFT code and VASP agreed within 0.05 eV on a centre and 1 point on a share nine times in ten, but another choice of orbitals often changes a share by 10 to 60% of itself, and typically moves a centre by 0.1 eV, or by 0.3 for an early metal's d and 0.7 for a metal's p."}, "notes": ["Our DFT code projects the states on free atoms' orbitals, made orthogonal by Löwdin's method, and our own script averages over energy, so counts and shares are approximate.", "A shell's centre is the mean energy of the middle 80% of its filled states, over all its element's atoms, and its marks are the means around their 10% and 90% points. Its count includes its share of the bonds, so a formally empty shell has one too.", "Energies are from the Fermi level, and states are counted down to −12 eV, or −17 for La 5d, In 5s and In 5p. A shell may have gaps between its marks, so its centre is a mean and needn't be a level. Weight in a distant band can pull a mark far out, and the centre too.", "Densities of states are of both spins, and are converged to about 5%, except beside narrow peaks and in dips. Those at the Fermi level are averaged over about 0.1 eV, so beside a steep edge they take in its tail.", "The d shell of La is wide enough to take in part of the neighbours' states, so its weight in the filled states and at the Fermi level can be too high.", "The f shell of La is empty in the free atom, so its count is mixed in from other states, and its weight in the filled states and at the Fermi level depends much on the projection.", "These states are calculated without spin–orbit coupling, which would split In 5p."], "caution": "Some of these results are doubtful; see the notes after them.", "structure": {"cell": {"a": 5.89, "b": 14.6, "c": 7.804, "beta": 111.84}, "sites": [["La", "2a", 0, 0, 0], ["Mg", "2c", 0, 0, 0.5], ["Mg", "4e", 0.25, 0.25, 0], ["Mg", "8j", 0.1085, 0.3933, 0.2146], ["Mg", "8j", 0.1736, 0.1764, 0.3539], ["In", "2d", 0, 0.5, 0.5]], "relaxed_in": "r²SCAN", "starting_structure": "a calculated one from the Alexandria database"}, "values": {"filled_shells": {"La 5d": {"electrons_per_atom": 3.1, "centre_eV": -1.3, "lower_mark_eV": -3.5, "upper_mark_eV": -0.3}, "La 4f": {"electrons_per_atom": 0.1, "centre_eV": -0.93, "lower_mark_eV": -2.7, "upper_mark_eV": -0.1}, "In 5s": {"electrons_per_atom": 1.6, "centre_eV": -5.96, "lower_mark_eV": -7.5, "upper_mark_eV": -2.2}, "In 5p": {"electrons_per_atom": 3.7, "centre_eV": -2.6, "lower_mark_eV": -4.8, "upper_mark_eV": -0.7}}, "states_at_the_fermi_level_per_eV_per_atom": 0.37, "mean_states_per_eV_per_atom_in_ranges_from_the_fermi_level": {"−1.5 to 0 eV": 0.46, "−0.3 to 0 eV": 0.36, "0 to 0.3 eV": 0.36, "0 to 1.5 eV": 0.54}, "shares_at_the_fermi_level_percent": {"La 5d": 22, "In 5p": 8, "La 4f": 2, "In 5s": 1, "the rest": 66}, "states_at_the_fermi_level_per_eV_per_atom_of_its_element": {"La 5d": 1.07, "La 4f": 0.098, "In 5s": 0.049, "In 5p": 0.4}}, "ground_state": {"method": "r²SCAN", "program": "our DFT code", "energy_above_hull_meV_per_atom": 10, "magnetic_order": "none"}, "notes_on_the_results": {"notes": ["Within 1.5 eV of the Fermi level the density of states, per eV and atom and averaged over about 0.1 eV, is highest (1.27) at the upper end of that range. Within 1.5 eV of the Fermi level it is lowest (0.33) at +0.30 eV.", "The rest of the states lies in shells that aren't named, such as most elements' outer s, or in no orbital, as between the atoms. At the Fermi level it is so large that the named shells are a poor description. Most metals' empty p shells aren't projected on, so their neighbours' counts and shares take in part of that weight."]}, "run_times": {"this_property": ["Our DFT code, r²SCAN single point with density of states (13 atoms, 245 k-points, 1,521-point k-mesh for the density of states): 55 s on 16 vCPUs (AMD EPYC)."]}}